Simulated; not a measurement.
{"formula": "La2PdSn6", "space_group": "Amm2", "property": "orbital make-up of the electronic states", "method": {"name": "r²SCAN, with Löwdin's projections of the states", "program": "our DFT code", "known_error": "In our tests on 61 crystals, our DFT code and VASP agreed within 0.05 eV on a centre and 1 point on a share nine times in ten, but another choice of orbitals often changes a share by 10 to 60% of itself, and typically moves a centre by 0.1 eV, or by 0.3 for an early metal's d and 0.7 for a metal's p."}, "notes": ["Our DFT code projects the states on free atoms' orbitals, made orthogonal by Löwdin's method, and our own script averages over energy, so counts and shares are approximate.", "A shell's centre is the mean energy of the middle 80% of its filled states, over all its element's atoms, and its marks are the means around their 10% and 90% points. Its count includes its share of the bonds, so a formally empty shell has one too.", "Energies are from the Fermi level, and states are counted down to −12 eV, or −17 for La 5d, Sn 5s and Sn 5p. A shell may have gaps between its marks, so its centre is a mean and needn't be a level. Weight in a distant band can pull a mark far out, and the centre too.", "Densities of states are of both spins, and are converged to about 5%, except beside narrow peaks and in dips. Those at the Fermi level are averaged over about 0.1 eV, so beside a steep edge they take in its tail.", "The rest of the states lies in shells that aren't named, such as most elements' outer s, or in no orbital, as between the atoms. Most metals' empty p shells aren't projected on, so their neighbours' counts and shares take in part of that weight.", "The d shell of La is wide enough to take in part of the neighbours' states, so its weight in the filled states and at the Fermi level can be too high.", "The f shell of La is empty in the free atom, so its count is mixed in from other states, and its weight in the filled states and at the Fermi level depends much on the projection.", "These states are calculated without spin–orbit coupling, which would split Sn 5p."], "caution": "The crystal's structure or ground state is in some doubt; see the notes after the results.", "values": {"filled_shells": {"La 5d": {"electrons_per_atom": 2.2, "centre_eV": -2.14, "lower_mark_eV": -6.8, "upper_mark_eV": -0.5}, "La 4f": {"electrons_per_atom": 0.1, "centre_eV": -1.51, "lower_mark_eV": -4.8, "upper_mark_eV": -0.3}, "Pd 4d": {"electrons_per_atom": 9.3, "centre_eV": -3.64, "lower_mark_eV": -4.9, "upper_mark_eV": -2.1}, "Sn 5s": {"electrons_per_atom": 1.4, "centre_eV": -7.32, "lower_mark_eV": -9.5, "upper_mark_eV": -3.4}, "Sn 5p": {"electrons_per_atom": 2.6, "centre_eV": -2.62, "lower_mark_eV": -6.8, "upper_mark_eV": -0.7}}, "states_at_the_fermi_level_per_eV_per_atom": 0.28, "mean_states_per_eV_per_atom_in_ranges_from_the_fermi_level": {"−1.5 to 0 eV": 0.59, "−0.3 to 0 eV": 0.29, "0 to 0.3 eV": 0.34, "0 to 1.5 eV": 0.48}, "shares_at_the_fermi_level_percent": {"Sn 5p": 48, "La 5d": 32, "Sn 5s": 7, "La 4f": 5, "Pd 4d": 4, "the rest": 4}, "states_at_the_fermi_level_per_eV_per_atom_of_its_element": {"La 5d": 0.4, "La 4f": 0.064, "Pd 4d": 0.11, "Sn 5s": 0.03, "Sn 5p": 0.2}}, "structure": {"cell": {"a": 4.524, "b": 4.503, "c": 24.327}, "sites": [["La", "2a", 0, 0, 0], ["La", "2a", 0, 0, 0.3346], ["Pd", "2b", 0.5, 0, 0.5548], ["Sn", "2a", 0, 0, 0.6139], ["Sn", "2a", 0, 0, 0.7314], ["Sn", "2b", 0.5, 0, 0.114], ["Sn", "2b", 0.5, 0, 0.2319], ["Sn", "2b", 0.5, 0, 0.4479], ["Sn", "2b", 0.5, 0, 0.874]], "relaxed_in": "r²SCAN", "starting_structure": "a calculated one from the Alexandria database"}, "ground_state": {"method": "r²SCAN", "program": "our DFT code", "energy_above_hull_meV_per_atom": 27, "magnetic_order": "none"}, "notes_on_the_results": {"notes": ["Within 1.5 eV of the Fermi level the density of states, per eV and atom and averaged over about 0.1 eV, is highest (0.94) at the upper end of that range. Within 1.5 eV of the Fermi level it is lowest (0.23) at +0.40 eV.", "The remaining notes are on the crystal's structure and ground state.", "The crystal lies 27 meV per atom above another structure of this formula, one built by analogy with a form of Dy₂PdGe₆, in space group Cmce."]}, "run_times": {"this_property": ["Our DFT code, r²SCAN single point with density of states (9 atoms, 8×8×8 k-mesh, 15×15×15 k-mesh for the density of states): 1.9 min on 16 vCPUs (AMD EPYC)."]}}